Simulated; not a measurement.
{"formula": "Hg3S2", "space_group": "Fdd2", "property": "effective masses", "method": {"name": "r²SCAN+rVV10 without spin–orbit coupling or phonons, as the bare bands' conductivity masses, averaged over each edge's carriers at 300 K", "program": "The DFT code and BoltzTraP2 26.3.1", "known_error": "In our tests against HSE06 with spin–orbit coupling, r²SCAN's mean masses were 8% off for the electrons of 12 semiconductors and 13% off for the holes of nine, which were mostly too light."}, "notes": ["A carrier's mass is the harmonic mean over directions.", "The distance to the next band is the least at one k-point, among the states within 0.1 eV of the edge.", "Spin–orbit coupling on its heavy atoms can change the masses markedly.", "Coordinates of k are in the reciprocal axes of the conventional cell.", "The remaining notes are on the crystal's structure and ground state.", "The gap in r²SCAN+rVV10 is typically 20 to 30% too narrow, by our tests."], "values": {"electron_mass_mₑ": 0.67, "electron_masses_by_direction_mₑ": {"along b": 0.37, "along c": 0.82, "along a": 1.7}, "electron_density_of_states_mass_mₑ": 1.8, "effective_density_of_conduction_states_at_300_K_per_cm3": 5.9e+19, "conduction_bottom_at": "near k = (0.05, 0, 0.77)", "distance_to_the_next_conduction_band_eV": 0.09, "hole_mass_mₑ": 0.7, "hole_masses_by_direction_mₑ": {"along c": 0.48, "along b": 0.62, "along a": 1.7}, "hole_density_of_states_mass_mₑ": 1.3, "effective_density_of_valence_states_at_300_K_per_cm3": 3.6e+19, "valence_top_at": "near k = (0.05, 0, 0.77)", "distance_to_the_next_valence_band_eV": 0.39}, "structure": {"cell": {"a": 12.245, "b": 12.781, "c": 6.795}, "sites": [["Hg", "8a", 0, 0, 0], ["Hg", "16b", 0.0523, 0.139, 0.4689], ["S", "16b", 0.0856, 0.2499, 0.839]], "relaxed_in": "r²SCAN+rVV10", "starting_structure": "a calculated one from the Alexandria database"}, "ground_state": {"method": "r²SCAN+rVV10", "program": "dft", "energy_above_hull_meV_per_atom": 94, "magnetic_order": "none"}, "run_times": {"this_property": ["r²SCAN+rVV10 single point with band energies, 2 runs (10 atoms, 32 k-points): 8 s (bands at 2 k-points) and 27 s (bands at 44 k-points) on 4 vCPUs (Intel Xeon).", "r²SCAN+rVV10 single point with band energies, 5 runs (10 atoms, 32 k-points): from 15 s (bands at 251 k-points) to 34 s (bands at 320 k-points) on 16 vCPUs (Intel Xeon), summing to 2.2 min.", "BoltzTraP2, band interpolation and Boltzmann transport (10 atoms, 4 bands, 747 irreducible k-points): 18 s on 4 vCPUs (Intel Xeon).", "Together these used 38 vCPU-minutes."]}}